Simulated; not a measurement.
{"formula": "KNiPaS3", "space_group": "Cmcm", "property": "band gap under pressure", "method": {"name": "r²SCAN, from cells of slightly less and more volume with the shape and atoms relaxed, at 0 K", "program": "dft", "known_error": "In our tests of r²SCAN on nine mostly stiff crystals without moments, the gap's dE/d ln V was on average 1.0 eV from the measured one and its dE/dP 7 meV per GPa, though a soft crystal's error per GPa can be many times that."}, "notes": ["The slopes leave out spin–orbit coupling, which can change them.", "The remaining notes are on the crystal's structure and ground state.", "Few compounds of Pa have been made, so a missing competing phase is likelier than usual.", "With spin–orbit coupling a gap in r²SCAN is usually too narrow, so it needn't be nearer the real one than the gap without."], "caution": "Some of these results are doubtful; see the notes after them.", "structure": {"cell": {"a": 3.892, "b": 14.018, "c": 10.052}, "sites": [["K", "4c", 0, 0.2583, 0.25], ["Ni", "4c", 0, 0.5276, 0.25], ["Pa", "4a", 0, 0, 0], ["S", "4c", 0, 0.9385, 0.25], ["S", "8f", 0, 0.3773, 0.5693]], "relaxed_in": "r²SCAN", "starting_structure": "a calculated one from the Alexandria database"}, "values": {"gap_slope_with_pressure_meV_per_GPa": 17.2, "gap_slope_with_log_volume_eV": -0.64, "least_direct_gap_slope_with_log_volume_eV": -0.2, "hydrostatic_bulk_modulus_GPa": 37.2}, "ground_state": {"method": "r²SCAN", "program": "dft", "energy_above_hull_meV_per_atom": 0, "band_gap_eV": 0.66, "band_gap_with_spin_orbit_eV": 0.51, "magnetic_order": "none"}, "notes_on_the_results": {"notes": ["With 2% less and more volume (steps of 0.02 in ln V), and the shape and atoms relaxed, the pressure changes by +0.79 and −0.70 GPa, which is a bulk modulus of 37.2 GPa. Each 1% of volume changes a by 0.17%, b by 0.70% and c by 0.13%.", "The r²SCAN gap changes by +14 meV when squeezed and by −12 meV when stretched, so dE/d ln V is −0.64 eV and dE/dP is 17.2 meV per GPa.", "The least direct gap changes by +4 meV when squeezed and by −3 meV when stretched, so its dE/d ln V is −0.20 eV and its dE/dP is 5.3 meV per GPa.", "A slope of under 1 eV in the volume is within the method's error, so even its sign is unsure.", "The remaining notes are on the crystal's structure and ground state.", "At its size, the gap in r²SCAN is typically 20 to 40% too narrow, by our tests, and can be under half the real one."]}, "run_times": {"this_property": ["r²SCAN relaxation in a fixed cell, 6 runs (12 atoms, 144 k-points): from 5 s (1 step) to 18 s (3 steps) on 16 vCPUs, summing to 62 s.", "r²SCAN single point with band energies, 3 runs (12 atoms, 96 k-points): from 17 s (bands at 28 k-points) to 19 s (bands at 31 k-points) on 4 vCPUs (Intel Xeon), summing to 53 s.", "Together these used 20 vCPU-minutes."]}}